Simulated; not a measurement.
{"formula": "BaYMg2", "space_group": "P4/mmm", "property": "orbital make-up of the electronic states", "method": {"name": "r²SCAN, with Löwdin's projections of the states", "program": "our DFT code", "known_error": "In our tests on 61 crystals, our DFT code and VASP agreed within 0.05 eV on a centre and 1 point on a share nine times in ten, but another choice of orbitals often changes a share by 10 to 60% of itself, and typically moves a centre by 0.1 eV, or by 0.3 for an early metal's d and 0.7 for a metal's p."}, "notes": ["Our DFT code projects the states on free atoms' orbitals, made orthogonal by Löwdin's method, and our own script averages over energy, so counts and shares are approximate.", "A shell's centre is the mean energy of the middle 80% of its filled states, over all its element's atoms, and its marks are the means around their 10% and 90% points. Its count includes its share of the bonds, so a formally empty shell has one too.", "Energies are from the Fermi level, and states are counted down to −17 eV. A shell may have gaps between its marks, so its centre is a mean and needn't be a level. Weight in a distant band can pull a mark far out, and the centre too.", "Densities of states are of both spins, and are converged to about 5%, except beside narrow peaks and in dips. Those at the Fermi level are averaged over about 0.1 eV, so beside a steep edge they take in its tail.", "The rest of the states lies in shells that aren't named, such as most elements' outer s, or in no orbital, as between the atoms. Most metals' empty p shells aren't projected on, so their neighbours' counts and shares take in part of that weight.", "The empty d shell of Ba is projected on for the shares, and not for the counts.", "The d shells of Ba and Y are wide enough to take in part of the neighbours' states, so their weight in the filled states and at the Fermi level can be too high.", "These states are calculated without spin–orbit coupling, which would split Ba 5p."], "caution": "The crystal's structure or ground state is in some doubt; see the notes after the results.", "values": {"filled_shells": {"Ba 5p": {"electrons_per_atom": 6.0, "centre_eV": -14.2, "lower_mark_eV": -14.5, "upper_mark_eV": -14.0}, "Y 4d": {"electrons_per_atom": 2.6, "centre_eV": -1.04, "lower_mark_eV": -2.6, "upper_mark_eV": -0.2}}, "states_at_the_fermi_level_per_eV_per_atom": 0.86, "mean_states_per_eV_per_atom_in_ranges_from_the_fermi_level": {"−1.5 to 0 eV": 0.75, "−0.3 to 0 eV": 0.75, "0 to 0.3 eV": 0.98, "0 to 1.5 eV": 0.86}, "shares_at_the_fermi_level_percent": {"Y 4d": 35, "Ba 5d": 34, "the rest": 31}, "states_at_the_fermi_level_per_eV_per_atom_of_its_element": {"Ba 5d": 1.18, "Y 4d": 1.22}}, "structure": {"cell": {"a": 3.996, "c": 8.478}, "sites": [["Ba", "1a", 0, 0, 0], ["Y", "1b", 0, 0, 0.5], ["Mg", "2h", 0.5, 0.5, 0.2976]], "relaxed_in": "r²SCAN", "starting_structure": "a calculated one from the Alexandria database"}, "ground_state": {"method": "r²SCAN", "program": "our DFT code", "energy_above_hull_meV_per_atom": 44, "magnetic_order": "ferromagnetic", "kind_of_order_is_decided_in_this_method": false}, "notes_on_the_results": {"notes": ["Within 1.5 eV of the Fermi level the density of states, per eV and atom and averaged over about 0.1 eV, is highest (1.58) at the upper end of that range. Within 1.5 eV of the Fermi level it is lowest (0.33) at −1.45 eV.", "The remaining notes are on the crystal's structure and ground state.", "The magnetic order is undecided, since a rougher run with opposed spins, which are slight within the atomic spheres, ended near or below parallel spins and wasn't followed up. DFT often gives a metal weak moments that the real one lacks, so this one's may not be real."]}, "run_times": {"this_property": ["Our DFT code, r²SCAN single point with density of states, 2 runs (4 atoms, 405 k-points, 2,312-point k-mesh for the density of states, spin-polarised): 17 s each on 16 vCPUs (AMD EPYC).", "Of these, the runs added for the analysis of the shells (methods run: r²SCAN) used 4.5 vCPU-minutes.", "Of these, the runs added for the analysis of the Fermi level (methods run: r²SCAN) used 4.5 vCPU-minutes.", "A calculation may also rest on runs that weren't added for it."]}}